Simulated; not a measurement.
{"formula": "Mg2InN", "space_group": "P6_3/mmc", "property": "surface energy and work function", "of": {"face": "(1 0 -1 0)", "termination": "In (out of Mg2In), with 2 Mg (out of Mg2In) at 0.93 Å and 2 N at 1.85 Å beneath it as cut"}, "method": {"name": "r²SCAN on a slab", "program": "dft", "known_error": "In our r²SCAN tests, work functions were 0.2 eV too low on average and up to 0.7 (37 faces of 16 crystals), and five elements' mean surface energies within 21% of measurement; compounds' are untested."}, "notes": ["The surface stress is rough: in our test on one face of a metal, it went from 0.8 to 1.9 N/m with the mesh and the thickness.", "The cut isn't flat, but goes round some atoms.", "The cut breaks 8.2 In–In (3.21 Å), 8.2 Mg–In (3.34 Å) and 8.2 Mg–N (2.12 Å) bonds per nm², for the two new faces together.", "The slab is bare and stoichiometric. A learned potential (PET-OMat) chose its cut and starting positions, from which r²SCAN relaxed it. A reconstruction may have been missed, and no other thickness was tried."], "values": {"surface_energy_J_per_m2": 0.81, "work_function_eV": 3.51, "tensile_surface_stress_averaged_over_directions_N_per_m": 0.9, "outer_atoms_move_out_from_slab_middle_A": {"In": -0.31}}, "structure": {"cell": {"a": 3.211, "c": 15.21}, "sites": [["Mg", "4f", "1/3", "2/3", 0.5674], ["In", "2c", "1/3", "2/3", 0.25], ["N", "2a", 0, 0, 0]], "relaxed_in": "r²SCAN", "starting_structure": "a calculated one, made by putting other elements into a structure from the Materials Project or the Crystallography Open Database and relaxing it with the learned potential PET-OMat", "slab": {"atoms": 32, "thickness_A": 11.1, "surface_cell": {"a": 3.21, "b": 15.21, "gamma": 90.0}}}, "ground_state": {"method": "r²SCAN", "program": "dft", "energy_above_hull_meV_per_atom": 52, "magnetic_order": "none"}, "run_times": {"this_property": ["The learned potential PET-OMat, first guess at the structure, which DFT may not use (8 atoms): 11 s on 4 vCPUs (Intel Xeon).", "The learned potential PET-OMat, screening and relaxations of candidate slabs, 3 runs (at most 112 atoms): from 53 s (1 face) to 5.7 min (13 faces) on 16 vCPUs (AMD EPYC), summing to 8.7 min.", "r²SCAN relaxation in a fixed cell (8 atoms, 144 k-points, cell with vacuum, 4 steps): 11 s on 4 vCPUs (AMD EPYC 9R45).", "r²SCAN relaxation in a fixed cell, 3 runs (cell with vacuum): from 21 s (32 atoms, 36 k-points, 5 steps) to 71 s (64 atoms, 18 k-points, 6 steps) on 16 vCPUs (AMD EPYC), summing to 2.3 min.", "r²SCAN single point, 4 runs (8 atoms): from 8 s (289 k-points, cell with vacuum) to 82 s (1,632 k-points) on 4 vCPUs (Intel Xeon), summing to 2.9 min.", "r²SCAN single point, 4 runs: from 26 s (32 atoms, 68 k-points, cell with vacuum) to 2.6 min (64 atoms, 36 k-points, cell with vacuum) on 16 vCPUs, summing to 5.5 min.", "Together these used 4.6 vCPU-hours.", "These runs were for 4 cuts of its faces together."]}}